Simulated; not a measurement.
{"title": "Selective deposition: Hf(MeCp)₂Me(OMe) [methoxo(methyl)bis(methylcyclopentadienyl)hafnium] on a layer of the inhibitor hexyne [3-hexyne] on bare W(110)", "layer": {"each_molecule_binds_by": "hexyne → C₆H₉* + ½ H₂", "molecules_in_the_full_cell": 5, "molecules_per_nm2": 3.4, "note": "The layer is taken as given here, whether or not it would form and last at a process's temperature."}, "notation": "A star marks what is bound to the surface, and an inhibitor's group is written as its formula in square brackets.", "series": [{"series": "Selective deposition: Hf(MeCp)₂Me(OMe) [methoxo(methyl)bis(methylcyclopentadienyl)hafnium] on a layer of hexyne [3-hexyne] on each surface", "what_changes": "the surface"}, {"series": "Selective deposition: each precursor on a layer of hexyne [3-hexyne] on bare W(110)", "what_changes": "the precursor"}, {"series": "Selective deposition: Hf(MeCp)₂Me(OMe) [methoxo(methyl)bis(methylcyclopentadienyl)hafnium] on a layer of each inhibitor on bare W(110)", "what_changes": "the inhibitor"}], "method": {"slab": "The slab was cut from the bulk crystal, with 4 atomic layers. The lowest 2 are held at the bulk's places. Its pattern was then repeated in a wider cell. Learned potentials proposed the layer's packing. For this record DFT relaxed all but the 42 held atoms of the slab's 159 (W₈₄C₃₀H₄₅), in a periodic cell of 12.94 by 12.94 Å at 118° (1.48 nm²) that is 32.5 Å high. Those atoms and that height are the full layer's.", "dft": "Plane-wave PAW DFT, with a cutoff of 540 eV (around which the plane waves fade out), a 2×2 mesh of k-points shifted from Γ by 0.5 and 0.5 of a step, Gaussian smearing of 0.2 eV and a dipole correction. Each gas is one molecule in a box, at the same cutoff. Structures were converged on r²SCAN+rVV10's own forces, to 0.05 eV/Å, or at worst 0.1, unless a doubt says otherwise, by our optimiser, in which a learned potential only chooses the next point. Each energy is then a single point with a search for lower electronic states, magnetic ones included. The values in optB88-vdW and rev-vdW-DF2 are such single points on r²SCAN+rVV10's structures, and not those methods' own minima or saddles.", "search": "The structures were proposed by the potential PET-MAD (PET-MAD-S 1.6, learned from r²SCAN without spin), with D3(BJ) added. For binding, the whole precursor was dropped on the layer from up to 30 starts, and the lowest were briefly annealed with the layer. A reaction's own start counts as bound too, unless the potential's way in to it has a hump that would hinder it. A lower start behind such a hump is noted, or listed as a reaction if it binds by over 1.8 eV. Each search's energies count from the lowest, in DFT, of a few forms of the layer alone, among them any lower one that it had itself made. These reactions were searched, unless a note says otherwise: up to three sorts with the face itself, at the roomiest places that the layer leaves, and the likeliest of a few sorts of attack on the inhibitor. For each, the precursor was lowered into the layer from up to 30 starts, held with its bonds half made, and annealed. The lowest structures were climbed to saddles, or scanned along those bonds. Where the top was low, the precursor was also drawn back out by stages, to look for a higher point on its way in. DFT then converged the best path's top and its products, but didn't follow the path between them. A saddle has a negative curvature in DFT along the reacting bonds, and may have soft unstable motions besides. Where none was reached, the top is a structure that springs held, without the springs' energy, which can lie above or below the true saddle. Where the way in has a top too, the values are for the one whose free energy at 500 K is estimated to be higher, and each rate takes whichever is higher by its own method and temperature. A second learned potential also annealed some of the best structures, and its structure is used where DFT found that clearly lower. A lower pose or path, or another reaction altogether, may exist.", "states": "All of these are r²SCAN+rVV10's, unless a key names another method. An atom's number is its place in the cell, and a bonded neighbour is any atom within about 1.3 times the sum of the covalent radii, which at a saddle can be a mere contact. Energies count from the surface before the step, with any arriving gas far away. Atoms' moments are Hirshfeld's. The dipole is the whole cell's, and is positive where its positive end is on top. The room above a site is the mean distance to the inhibitors' nearest heavy atom from points 1.5, 3 and 4.5 Å above it, each counted up to 6 Å. Positions are those of the precursor and the atoms that hold it, with the vacuum along +z.", "rates": "Rates are by transition-state theory, from each named method's energies on r²SCAN+rVV10's structures, with a value for each temperature. The spread is the range of the methods' logarithms. rev-vdW-DF2 and optB88-vdW are close kin, so their agreement shows little. Gases are ideal, with their translation, rigid rotation, symmetry number and spin. Estimated vibrations come from a rule of ours, which turns a gas's rigid motions into soft vibrations and is fitted to calculated ones, so their prefactors are only typical ones. On 919 calculated states, most of them outside that fit, it misses the free energy's thermal part by 12% on average (about 13-fold in a rate at 280 °C), and by far more with bulky ligands, so it's shifted to match a like calculated state where there is one. For a bulky precursor that is bonded or reacting on an insulator's layer, that shift instead comes from fits of ours to how tightly its structure is held, made on about 4,000 calculated states. With each face left out in turn, they miss those states' thermal part by 5% on average (about threefold in a rate at 250 °C). They're less sure in the most crowded states, and at a top that is no saddle. On a conductor's layer the same fits are used, and are less sure, since they were made on insulators. They're corrected there by half of their mean miss on the clean face, for that precursor or else for others. Every site is taken to cover 0.2 nm², to match the calculated one, to ignore its neighbours and to trap each molecule that strikes it while it's empty. Desorption follows from that by detailed balance. “At once” marks a constant over kT/h, about 10¹³ s⁻¹, where this theory fails and no spread is given. A reaction's rate is how fast an unreacted site is converted for good, if that were its only reaction. A product can fall back until its by-product leaves, or until a further step uses it up, which is assumed to take a second. Only the time that a site spends unreacted is counted, so a rate can exceed that step's. An H atom that splits off an arriving molecule on a metal is assumed not to return. The rate includes the wait for a molecule, so it can't exceed the collisions, and methods that all reach that limit may still differ on the barrier. Tunnelling, other conformers and a weakly bound molecule's free gliding are left out, so the spread isn't the whole error. These are single steps on an ideal face, and not rates of growth."}, "known_errors": ["This method's transition states missed our check against measurements: r²SCAN+rVV10 put 18 of 19, mostly of small molecules on silicon and metals, lower against the gas than experiments do, and was off by 0.38 eV on average (76% of their mean size, or 3.7 decades in a rate at 250 °C), and rev-vdW-DF2 by 0.30 eV (59%). A second check judged r²SCAN+rVV10's mean errors by pass marks that we fixed beforehand. Its measurements are mostly of small molecules, and its desorptions mostly of weakly bound ones, near 200 K. The 55 free-energy barriers to desorption from metals were 22% off, mostly too high, which passes, but is no better than guessing one value for all (rev-vdW-DF2 was 30% off, mostly too low, and misses). Without Au and Ag r²SCAN+rVV10's error is 32%, which would miss. The 31 on bare oxides and graphite were 18% off, which passes (rev-vdW-DF2 was 29% off, and misses). The 20 prefactors of desorption were 1.5 decades off, mostly too high, which only just passes, but is no better than guessing one value for all. The 16 free-energy barriers to a first reaction on metals were 26% off, mostly too low, which misses (rev-vdW-DF2 was 26% off, mostly too low, and misses). The 14 free-energy barriers to a layer's decomposition on metals were 51% off, mostly too high, which misses, and is no better than guessing one value for all (rev-vdW-DF2 was 50% off, and misses). The worst was four times too high, in a perfect layer that left its fragments no free site, and 3 more layers gave no value. The 10 chances that a precursor reacts at a collision were 4.2 decades off, too high in 8, which misses, and is no better than guessing one value for all (rev-vdW-DF2 was 4.0 decades off, too high in 8, and misses). About half of those references are our estimates from the dose that saturates a face, whereas the calculation is for its best site. The 12 chances that H₂ or CH₄ reacts at a collision with a metal were 1.6 decades off, too high in 12, which passes (rev-vdW-DF2 was 1.0 decades off, too high in 10, and passes). The 43 full layers' densities were 27% off, which misses. On metals the outcome was right for 42 of 43 molecules that react on heating, and 18 of 27 that leave whole, which misses. Another 5 of its slowest cases hadn't ended. No rate was checked for a precursor of Mo, Ru or Hf, on a native oxide, or for any precursor on a layer.", "The layer is one packing in a small periodic cell, on an ideal slab, and a missing molecule repeats in every cell. A real layer has a range of gaps, and boundaries and dirt, and can spread aside to make room. A co-reactant can also change it, as by hydrolysing a silane's remaining ligands. So these numbers don't say whether a real film grows. No barrier in a layer has been checked against a measurement.", "Forty cases on layers were searched again, from another seed and with twice the effort. In r²SCAN+rVV10, 76 bound states moved by 0.06 eV on average (5% of the binding), and three were lower by 0.2 to 0.9 eV. 126 reactions' tops moved by 0.15 eV (13% of their mean distance from the gas's level): 12 were lower by 0.2 to 1.3 eV, and 14 higher by 0.2 to 1.0. So the fastest rate at 250 °C moved over a hundredfold on 17 of 75 faces. Both searches share their potentials and their rules for sites, and can miss the same path.", "Outside the rates, energies are electronic ones, extrapolated to no smearing, with no zero-point, thermal or entropy terms and no spin–orbit coupling. They hold for this slab and coverage, and the slab's size wasn't varied for this case.", "These are calculated steps on ideal slabs, and no forecast of whether or where a film grows, even where the methods agree. A rule that we built on such steps called 22 of 50 published cases of selective deposition rightly (44%), where always saying “no selectivity” gets 25."], "on_the_full_layer": {"the_layer_alone": {"room_above_the_roomiest_site_Å": 2.6, "work_function_eV": 3.53, "dipole_e_Å": 1.24}, "binding": {"value": {"quantity": "adsorption energy of the whole precursor, which is negative where it binds", "eV": {"r²SCAN+rVV10": -0.74, "optB88-vdW": -0.92, "rev-vdW-DF2": -0.63}, "agreement": "The slab's 3 methods with dispersion agree on the sign, and span 0.29 eV, or 39% of r²SCAN+rVV10's value."}, "held_by": "no bond or hydrogen bond, going by distances", "shortest_distances_Å": {"its H to an inhibitor's H": 2.23}, "height_of_its_Hf_above_the_undisturbed_layer's_highest_heavy_atom_Å": 3.7, "bader_charge_of_the_bound_molecule_e": 0.01}, "reactions": [{"sort": "scission of its Hf–Me bond", "equation": "Hf(MeCp)₂Me(OMe) → Hf(MeCp)₂(OMe)* + Me*"}, {"sort": "scission of one of its C–H bonds", "equation": "Hf(MeCp)₂Me(OMe) → C₁₄H₁₉HfO* + H*, by C–H scission", "outcome": "DFT converged a saddle, which in the learned potential leads from the whole precursor to the products. On the way in between the inhibitors, the potential found no hump that lay above both its own top of the reaction and a level 1.1 eV under the gas.", "doubts": ["Some of these results are doubtful; see the notes after them."], "values": [{"quantity": "energy of the saddle, from the layer and the gas apart", "eV": {"r²SCAN+rVV10": 1.27, "optB88-vdW": 1.16, "rev-vdW-DF2": 1.43}, "agreement": "The slab's 3 methods with dispersion agree on the sign, and span 0.27 eV, or 21% of r²SCAN+rVV10's value."}, {"quantity": "barrier, from the bound precursor to the saddle", "eV": {"r²SCAN+rVV10": 2.01, "optB88-vdW": 2.08, "rev-vdW-DF2": 2.06}, "agreement": "The slab's 3 methods with dispersion span 0.07 eV, or 3% of r²SCAN+rVV10's value."}, {"quantity": "that top less the same reaction's on the clean face, each from its own reactants apart, in its own cell and at its own best site, which needn't be the same one", "eV": {"r²SCAN+rVV10": 4.21, "optB88-vdW": 3.4, "rev-vdW-DF2": 3.82}, "agreement": "The slab's 3 methods with dispersion agree on the sign, and span 0.81 eV, or 19% of r²SCAN+rVV10's value."}, {"quantity": "reaction energy with all the products on the surface, from the layer and the gas apart", "eV": {"r²SCAN+rVV10": 0.28, "optB88-vdW": 0.28, "rev-vdW-DF2": 0.52}, "agreement": "The slab's 3 methods with dispersion agree on the sign, and span 0.24 eV, or 86% of r²SCAN+rVV10's value."}], "states": [{"state": "the reaction's top", "energy_eV": 1.27, "lengths_Å": {"C191–H193": 2.03, "H193–W77": 1.92, "C191–W77": 3.35}, "height_of_its_Hf_above_the_undisturbed_layer's_highest_heavy_atom_Å": 2.3, "bonded_neighbours_Å": {"W77": "H193 1.92, 10 W at 2.66 to 3.17", "C191": "H195 1.08, H194 1.08, O192 1.31", "H193": "W77 1.92"}, "bader_charges_e": {"W77": 0.11, "C191": 0.66, "H193": -0.35}, "moments_muB": {"cell": 0.41, "W77": -0.05, "C191": 0.29, "H193": -0.01}, "work_function_eV": 2.91, "dipole_e_Å": 1.75}, {"state": "the products on the surface", "energy_eV": 0.28, "lengths_Å": {"C191–H193": 5.2, "H193–W77": 1.88, "C191–W77": 6.13}, "height_of_its_Hf_above_the_undisturbed_layer's_highest_heavy_atom_Å": 3.5, "bonded_neighbours_Å": {"W77": "H193 1.88, 10 W at 2.66 to 3.16", "C191": "H194 1.09, H195 1.09, O192 1.32", "H193": "W77 1.88, W73 2.01, W76 2.09"}, "bader_charges_e": {"W77": 0.09, "C191": 0.6, "H193": -0.48}, "moments_muB": {"cell": 1.0, "W77": 0.0, "C191": 0.6, "H193": 0.0}, "work_function_eV": 3.47, "dipole_e_Å": 1.29}], "positions_Å": {"the reaction's top": "W77 10.05 4.35 12.72; Hf160 10.69 3.31 19.07; C161 9.07 5.24 19.00; C162 9.54 5.26 20.34; C163 10.16 6.41 21.03; C164 9.16 4.03 20.93; C165 8.40 3.28 19.98; C166 8.35 4.03 18.79; H167 9.22 6.02 18.27; H168 10.79 7.00 20.36; H169 10.77 6.10 21.88; H170 9.38 7.08 21.41; H171 9.37 3.73 21.95; H172 7.95 2.32 20.14; H173 7.90 3.72 17.87; C174 11.77 1.08 18.48; C175 12.64 1.56 19.48; C176 14.12 1.72 19.36; C177 11.89 1.68 20.68; C178 10.58 1.21 20.43; C179 10.49 0.86 19.06; H180 12.04 0.90 17.45; H181 14.61 0.90 19.90; H182 14.48 2.65 19.80; H183 14.45 1.67 18.32; H184 12.27 2.04 21.62; H185 9.79 1.15 21.16; H186 9.62 0.45 18.57; C187 12.35 4.68 19.72; H188 13.34 4.32 19.45; H189 12.22 5.65 19.23; H190 12.35 4.86 20.80; C191 10.52 4.36 16.03; O192 10.73 3.57 17.05; H193 10.19 3.31 14.32; H194 11.39 4.80 15.55; H195 9.60 4.92 16.01"}, "notes_on_the_results": {"doubts": ["Its product has a HfC₁₄H₁₉O with no bond to the face or the layer. Whether that would stay wasn't calculated."]}}], "not_searched": ["No attack on the inhibitor was searched, since none of the usual sorts suits it and this precursor."], "rates": {"celsius": [150, 250, 350], "gas_pressure_Pa": 10, "log10_collisions_with_a_site_per_second": [4.1, 4.1, 4.0], "the_whole_molecule": {"vibrations": "estimated", "entropy_of_adsorption_J_per_mol_K_at_250_C_and_1_bar": -209, "desorption": {"log10_prefactor_per_second_at_250_C": 18.8, "arrhenius_activation_energy_eV_at_250_C": {"r²SCAN+rVV10": 0.63, "optB88-vdW": 0.81}, "log10_rate_constant_per_second": {"r²SCAN+rVV10": [11.3, 12.7, "at once"], "rev-vdW-DF2": [12.6, "at once", "at once"], "optB88-vdW": [9.1, 11.0, 12.2], "spread": [3.5, null, null]}}, "log10_share_of_sites_taken_if_it_did_not_react": {"r²SCAN+rVV10": [-7.1, -8.6, -9.6], "rev-vdW-DF2": [-8.4, -9.7, -10.5], "optB88-vdW": [-5.0, -6.9, -8.2], "spread": [3.4, 2.8, 2.3]}}, "reactions": [{"equation": "Hf(MeCp)₂Me(OMe) → Hf(MeCp)₂(OMe)* + Me*"}, {"equation": "Hf(MeCp)₂Me(OMe) → C₁₄H₁₉HfO* + H*, by C–H scission", "note": "By r²SCAN+rVV10 at 250 °C its H could return within a second, so its rate holds only if that H is carried off.", "vibrations": "estimated", "over_its_transition_state_from_the_bound_molecule": {"log10_prefactor_per_second_at_250_C": 10.2, "arrhenius_activation_energy_eV_at_250_C": {"r²SCAN+rVV10": 1.81, "rev-vdW-DF2": 1.86, "optB88-vdW": 1.88}, "log10_rate_constant_per_second": {"r²SCAN+rVV10": [-11.4, -7.3, -4.5], "rev-vdW-DF2": [-12.0, -7.8, -4.9], "optB88-vdW": [-12.2, -8.0, -5.0], "spread": [0.8, 0.7, 0.5]}}, "log10_reverse_rate_constant_per_second": {"r²SCAN+rVV10": [-0.6, 1.6, 3.1], "rev-vdW-DF2": [0.3, 2.3, 3.7], "optB88-vdW": [0.6, 2.6, 3.9], "spread": [1.2, 1.0, 0.8]}, "log10_chance_that_a_colliding_molecule_reacts_before_it_leaves": {"r²SCAN+rVV10": [-22.7, -20.0, -18.2], "rev-vdW-DF2": [-24.6, -21.5, -19.4], "optB88-vdW": [-21.4, -18.9, -17.3], "spread": [3.2, 2.6, 2.1]}, "log10_rate_per_site_per_second_if_it_were_the_only_reaction": {"r²SCAN+rVV10": [-18.5, -15.9, -14.1], "rev-vdW-DF2": [-20.4, -17.5, -15.4], "optB88-vdW": [-17.2, -14.9, -13.2], "spread": [3.2, 2.6, 2.2]}}]}}, "on_the_layer_with_one_molecule_missing": {"the_layer_alone": {"room_above_the_roomiest_site_Å": 3.5, "work_function_eV": 3.66, "dipole_e_Å": 1.14}, "binding": {"value": {"quantity": "adsorption energy of the whole precursor, which is negative where it binds", "eV": {"r²SCAN+rVV10": -0.97, "optB88-vdW": -1.16, "rev-vdW-DF2": -0.83}, "agreement": "The slab's 3 methods with dispersion agree on the sign, and span 0.33 eV, or 34% of r²SCAN+rVV10's value."}, "held_by": "no bond or hydrogen bond, going by distances", "shortest_distances_Å": {"its H to an inhibitor's H": 2.17}, "height_of_its_Hf_above_the_undisturbed_layer's_highest_heavy_atom_Å": 2.8, "bader_charge_of_the_bound_molecule_e": -0.03}, "reactions": [{"sort": "scission of its Hf–Me bond", "equation": "Hf(MeCp)₂Me(OMe) → Hf(MeCp)₂(OMe)* + Me*"}, {"sort": "scission of one of its C–H bonds", "equation": "Hf(MeCp)₂Me(OMe) → C₁₄H₁₉HfO* + H*, by C–H scission", "outcome": "DFT converged a saddle. On the way in between the inhibitors, the potential found no hump that lay above both its own top of the reaction and a level 1.1 eV under the gas.", "doubts": ["Some of these results are doubtful; see the notes after them."], "values": [{"quantity": "energy of the saddle, from the layer and the gas apart", "eV": {"r²SCAN+rVV10": 0.14, "optB88-vdW": 0.13, "rev-vdW-DF2": 0.35}, "agreement": "The slab's 3 methods with dispersion agree on the sign, and span 0.22 eV, or 157% of r²SCAN+rVV10's value."}, {"quantity": "barrier, from the bound precursor to the saddle", "eV": {"r²SCAN+rVV10": 1.11, "optB88-vdW": 1.29, "rev-vdW-DF2": 1.17}, "agreement": "The slab's 3 methods with dispersion span 0.18 eV, or 16% of r²SCAN+rVV10's value."}, {"quantity": "that top less the same reaction's on the clean face, each from its own reactants apart, in its own cell and at its own best site, which needn't be the same one", "eV": {"r²SCAN+rVV10": 3.08, "optB88-vdW": 2.37, "rev-vdW-DF2": 2.74}, "agreement": "The slab's 3 methods with dispersion agree on the sign, and span 0.71 eV, or 23% of r²SCAN+rVV10's value."}, {"quantity": "reaction energy with all the products on the surface, from the layer and the gas apart", "eV": {"r²SCAN+rVV10": -0.98, "optB88-vdW": -0.79, "rev-vdW-DF2": -0.64}, "agreement": "The slab's 3 methods with dispersion agree on the sign, and span 0.34 eV, or 35% of r²SCAN+rVV10's value."}], "states": [{"state": "the reaction's top", "energy_eV": 0.14, "lengths_Å": {"C148–H153": 1.64, "H153–W78": 1.87, "C148–W78": 2.48}, "height_of_its_Hf_above_the_undisturbed_layer's_highest_heavy_atom_Å": 1.7, "bonded_neighbours_Å": {"W78": "H153 1.87, C148 2.48, 10 W at 2.70 to 3.19", "C148": "H154 1.08, H155 1.10, C147 1.46, W78 2.48", "H153": "W78 1.87"}, "bader_charges_e": {"W78": 0.25, "C148": -0.2, "H153": -0.25}, "work_function_eV": 3.25, "dipole_e_Å": 1.48}, {"state": "the products on the surface", "energy_eV": -0.98, "lengths_Å": {"C148–H153": 5.38, "H153–W78": 4.19, "C148–W78": 2.23}, "height_of_its_Hf_above_the_undisturbed_layer's_highest_heavy_atom_Å": 1.3, "bonded_neighbours_Å": {"W78": "C148 2.23, 10 W at 2.68 to 3.19", "C148": "H154 1.11, H155 1.14, C147 1.48, W78 2.23, W77 2.43, W74 2.59", "H153": "W83 1.90, W84 2.05, W67 2.06"}, "bader_charges_e": {"W78": 0.26, "C148": -0.45, "H153": -0.5}, "work_function_eV": 3.22, "dipole_e_Å": 1.49}], "positions_Å": {"the reaction's top": "W78 -3.10 7.07 12.73; Hf145 -2.61 6.69 18.54; C146 -2.14 8.77 17.16; C147 -2.15 7.71 16.21; C148 -3.15 7.52 15.17; C149 -1.06 6.86 16.54; C150 -0.38 7.39 17.65; C151 -1.07 8.56 18.06; H152 -2.86 9.57 17.21; H153 -2.40 8.31 13.94; H154 -4.05 8.09 15.35; H155 -3.38 6.46 15.00; H156 -0.79 5.96 15.99; H157 0.51 6.97 18.12; H158 -0.78 9.23 18.86; C159 -1.24 5.61 20.37; C160 -1.40 6.95 20.79; C161 -0.30 7.91 21.10; C162 -2.79 7.16 21.00; C163 -3.47 5.94 20.77; C164 -2.51 4.98 20.38; H165 -0.30 5.13 20.12; H166 0.11 7.68 22.09; H167 -0.66 8.94 21.13; H168 0.52 7.85 20.39; H169 -3.23 8.10 21.30; H170 -4.53 5.79 20.83; H171 -2.72 3.96 20.11; C172 -2.85 4.70 17.51; H173 -3.76 4.22 17.88; H174 -2.93 4.77 16.42; H175 -2.02 4.00 17.72; C176 -5.58 7.86 18.92; O177 -4.43 7.33 18.34; H178 -5.56 7.79 20.02; H179 -6.47 7.32 18.57; H180 -5.71 8.92 18.65"}, "notes_on_the_results": {"doubts": ["Its saddle wasn't followed down to the reactants and the products."]}}], "not_searched": ["No attack on the inhibitor was searched, since none of the usual sorts suits it and this precursor."], "rates": {"celsius": [150, 250, 350], "gas_pressure_Pa": 10, "log10_collisions_with_a_site_per_second": [4.1, 4.1, 4.0], "the_whole_molecule": {"vibrations": "estimated", "entropy_of_adsorption_J_per_mol_K_at_250_C_and_1_bar": -209, "desorption": {"log10_prefactor_per_second_at_250_C": 18.8, "arrhenius_activation_energy_eV_at_250_C": {"r²SCAN+rVV10": 0.86, "rev-vdW-DF2": 0.71, "optB88-vdW": 1.04}, "log10_rate_constant_per_second": {"r²SCAN+rVV10": [8.5, 10.5, 11.8], "rev-vdW-DF2": [10.2, 11.9, 13.0], "optB88-vdW": [6.3, 8.7, 10.3], "spread": [3.9, 3.2, 2.7]}}, "log10_share_of_sites_taken_if_it_did_not_react": {"r²SCAN+rVV10": [-4.4, -6.4, -7.8], "rev-vdW-DF2": [-6.1, -7.8, -8.9], "optB88-vdW": [-2.2, -4.6, -6.3], "spread": [3.9, 3.2, 2.6]}}, "reactions": [{"equation": "Hf(MeCp)₂Me(OMe) → Hf(MeCp)₂(OMe)* + Me*"}, {"equation": "Hf(MeCp)₂Me(OMe) → C₁₄H₁₉HfO* + H*, by C–H scission", "note": "By r²SCAN+rVV10 at 250 °C its H could return within a second, so its rate holds only if that H is carried off.", "vibrations": "estimated", "over_its_transition_state_from_the_bound_molecule": {"log10_prefactor_per_second_at_250_C": 10.3, "arrhenius_activation_energy_eV_at_250_C": {"r²SCAN+rVV10": 0.91, "rev-vdW-DF2": 0.97, "optB88-vdW": 1.09}, "log10_rate_constant_per_second": {"r²SCAN+rVV10": [-0.5, 1.5, 3.0], "rev-vdW-DF2": [-1.2, 1.0, 2.5], "optB88-vdW": [-2.6, -0.2, 1.5], "spread": [2.1, 1.7, 1.5]}}, "log10_reverse_rate_constant_per_second": {"r²SCAN+rVV10": [0.0, 2.5, 4.2], "rev-vdW-DF2": [1.6, 3.8, 5.3], "optB88-vdW": [2.3, 4.4, 5.8], "spread": [2.3, 1.9, 1.6]}, "log10_chance_that_a_colliding_molecule_reacts_before_it_leaves": {"r²SCAN+rVV10": [-9.0, -8.9, -8.8], "rev-vdW-DF2": [-11.5, -10.9, -10.5], "optB88-vdW": [-8.9, -8.9, -8.8], "spread": [2.6, 2.0, 1.7]}, "log10_rate_per_site_per_second_if_it_were_the_only_reaction": {"r²SCAN+rVV10": [-4.9, -4.9, -4.8], "rev-vdW-DF2": [-7.4, -6.9, -6.5], "optB88-vdW": [-4.8, -4.8, -4.7], "spread": [2.6, 2.1, 1.8]}}]}}, "run_times": ["annealing of the layer with the learned potential PET-MAD and D3(BJ), 2 runs (144 to 159 atoms): 554 to 580 s each on 16 vCPUs (AMD EPYC).", "search for the precursor's poses on the layer with the learned potential PET-MAD and D3(BJ), 2 runs (180 to 195 atoms): 966 to 989 s each on 16 vCPUs (AMD EPYC).", "search for the precursor's reaction in the layer with the learned potential PET-MAD and D3(BJ), 4 runs (180 to 195 atoms): 2,224 to 3,577 s each on 16 vCPUs (AMD EPYC, Intel Xeon).", "r²SCAN+rVV10 relaxation of a molecule in the DFT code, with the learned potential PET-MAD choosing the steps (36 atoms): 74 s on 16 vCPUs (AMD EPYC).", "r²SCAN+rVV10 single point of a molecule in the DFT code, with a search for lower electronic states (36 atoms): 57 s on 16 vCPUs (AMD EPYC).", "r²SCAN+rVV10 relaxation, with the learned potential PET-MAD choosing the steps, 21 runs (144 to 195 atoms): 57 to 1,245 s each on 16 vCPUs (AMD EPYC, Intel Xeon).", "anneals by molecular dynamics, and relaxations with a learned potential, and not DFT, 10 runs (180 to 195 atoms): 153 to 217 s each on one shared H100.", "r²SCAN+rVV10 single point, with a search for lower electronic states, 12 runs (144 to 195 atoms): 1,057 to 6,637 s each on 16 vCPUs (AMD EPYC, Intel Xeon).", "r²SCAN+rVV10 search for a saddle in the DFT code, with the learned potential PET-MAD choosing the steps, 7 runs (180 to 195 atoms): 323 to 5,074 s each on 16 vCPUs (AMD EPYC, Intel Xeon).", "r²SCAN+rVV10 relaxation, with the learned potential PET-MAD choosing the steps, 2 runs (195 atoms): 637 to 1,139 s each on 32 vCPUs (AMD EPYC, Intel Xeon).", "r²SCAN+rVV10 single point, with a search for lower electronic states, 3 runs (195 atoms): 481 to 1,563 s each on 32 vCPUs (AMD EPYC, Intel Xeon).", "r²SCAN+rVV10 search for a saddle in the DFT code, with the learned potential PET-MAD choosing the steps (195 atoms): 1,101 s on 32 vCPUs (AMD EPYC).", "rev-vdW-DF2 single point, with a search for lower electronic states, 9 runs (144 to 195 atoms): 560 to 2,550 s each on 16 vCPUs (AMD EPYC, Intel Xeon).", "optB88-vdW single point, with a search for lower electronic states, 9 runs (144 to 195 atoms): 488 to 2,140 s each on 16 vCPUs (AMD EPYC, Intel Xeon).", "rev-vdW-DF2 single point of a molecule in the DFT code, with a search for lower electronic states (36 atoms): 27 s on 16 vCPUs (AMD EPYC).", "optB88-vdW single point of a molecule in the DFT code, with a search for lower electronic states (36 atoms): 40 s on 16 vCPUs (Intel Xeon).", "rev-vdW-DF2 single point, with a search for lower electronic states, 3 runs (195 atoms): 309 to 1,524 s each on 32 vCPUs (Intel Xeon).", "optB88-vdW single point, with a search for lower electronic states, 3 runs (195 atoms): 335 to 1,122 s each on 32 vCPUs (AMD EPYC, Intel Xeon)."]}